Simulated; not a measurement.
{"formula": "AlSnSbO6", "space_group": "P-31c", "property": "orbital make-up of the electronic states", "method": {"name": "r²SCAN, with Löwdin's projections of the states", "program": "our DFT code", "known_error": "In our tests on 61 crystals, our DFT code and VASP agreed within 0.05 eV on a centre and 1 point on a share nine times in ten, but another choice of orbitals often changes a share by 10 to 60% of itself, and typically moves a centre by 0.1 eV, or by 0.3 for an early metal's d and 0.7 for a metal's p."}, "notes": ["Our DFT code projects the states on free atoms' orbitals, made orthogonal by Löwdin's method, and our own script averages over energy, so counts and shares are approximate.", "A shell's centre is the mean energy of the middle 80% of its filled states, over all its element's atoms, and its marks are the means around their 10% and 90% points. Its count includes its share of the bonds, so a formally empty shell has one too.", "What a shell has below the lowest energy that is counted, as in the 2s bands of N, O and F, is left out, so its count can be short.", "Energies are from the valence-band top, and states are counted down to −12 eV, or −17 for Sn 5s and Sb 5s. A shell may have gaps between its marks, so its centre is a mean and needn't be a level. Weight in a distant band can pull a mark far out, and the centre too.", "The shares of the highest filled and the lowest empty state are means over any states that are degenerate with them. Those within 0.3 eV can differ, since a flatter band nearby can outweigh that state.", "The rest of the states lies in shells that aren't named, such as most elements' outer s, or in no orbital, as between the atoms.", "These states are calculated without spin–orbit coupling, which would split Sb 5p and Sn 5p.", "The remaining notes are on the crystal's structure and ground state.", "The gap in r²SCAN is typically 20 to 30% too narrow, by our tests."], "structure": {"cell": {"a": 4.997, "c": 8.867}, "sites": [["Al", "2c", "1/3", "2/3", 0.25], ["Sn", "2b", 0, 0, 0], ["Sb", "2d", "2/3", "1/3", 0.25], ["O", "12i", 0.0113, 0.3521, 0.1323]], "relaxed_in": "r²SCAN", "starting_structure": "a calculated one from the Alexandria database"}, "values": {"filled_shells": {"Al 3p": {"electrons_per_atom": 0.6, "centre_eV": -3.66, "lower_mark_eV": -5.5, "upper_mark_eV": -2.0}, "Sn 5s": {"electrons_per_atom": 0.7, "centre_eV": -6.85, "lower_mark_eV": -8.4, "upper_mark_eV": -4.0}, "Sn 5p": {"electrons_per_atom": 0.9, "centre_eV": -4.2, "lower_mark_eV": -6.5, "upper_mark_eV": -2.4}, "Sb 5s": {"electrons_per_atom": 0.7, "centre_eV": -7.94, "lower_mark_eV": -8.6, "upper_mark_eV": -5.4}, "Sb 5p": {"electrons_per_atom": 1.1, "centre_eV": -4.53, "lower_mark_eV": -6.2, "upper_mark_eV": -2.6}, "O 2p": {"electrons_per_atom": 5.1, "centre_eV": -2.54, "lower_mark_eV": -5.9, "upper_mark_eV": -0.4}}, "shares_within_0.3_eV_of_the_valence_band_top_percent": {"O 2p": 98, "the rest": 1}, "shares_within_0.3_eV_of_the_conduction_band_bottom_percent": {"Sn 5s": 31, "Sb 5s": 17, "O 2p": 16, "Sn 5p": 1, "the rest": 34}, "shares_of_the_highest_filled_state_percent": {"O 2p": 98, "Sb 5p": 1, "the rest": 1}, "shares_of_the_lowest_empty_state_percent": {"Sn 5s": 33, "Sb 5s": 18, "O 2p": 12, "the rest": 37}}, "ground_state": {"method": "r²SCAN", "program": "our DFT code", "energy_above_hull_meV_per_atom": 42, "magnetic_order": "none"}, "run_times": {"this_property": ["Our DFT code, r²SCAN single point with density of states (18 atoms, 108 k-points, 1,183-point k-mesh for the density of states): 15 s on 16 vCPUs (AMD EPYC)."]}}